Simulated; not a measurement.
{"fragment": "CH2CCH", "formula": "C3H3", "face": "IrAl(110)", "about": "Part of a network of reactions for the thermal atomic layer deposition of IrAl on itself. The slab was cut from the crystal at rev-vdW-DF2's lattice (a = 3.006 Å), and is 6.5 Å thick, with its lowest 50% of atoms held and Al and Ir outermost. In rev-vdW-DF2 it had the lowest surface energy, by only 1 to 3%, of 8 endings of 5 low-index faces that aren't polar, each in its smallest cell, at chemical potentials midway between those of the film's equilibria with its two neighbouring solids. In rev-vdW-DF2's tests of this slab with Cl, CO and an adatom, a finer k-mesh than the energies' moved an energy of adsorption by up to 0.04 eV (2.2%), a wider cell (where the site was the same) by 0.02 eV (1.0%), and more held layers by 0.08 eV (4.1%), where the percentages are of those energies' mean size.", "method": "Plane-wave PAW DFT. rev-vdW-DF2 made the structures and vibrations, from starts that learned potentials proposed, and r²SCAN+rVV10, optB88-vdW and RPBE are single points on those structures. optB88-vdW is close kin to rev-vdW-DF2, so their agreement shows little, and RPBE has no dispersion, so it binds large fragments too weakly. A star marks what is adsorbed. Each fragment is alone in its cell on a clean face, where a film that grows is crowded and rough. Energies are electronic, with no zero-point energy unless they say so. The slab is Al32Ir32, with its lowest 32 atoms held, in a cell of 1.02 nm² by 22.5 Å, with a dipole correction. Its k-mesh is 2×2 shifted for structures and 3×3 for energies, which are extrapolated from a Gaussian smearing of 0.2 eV. Each energy had a search for lower electronic states. rev-vdW-DF2's also tested for a magnet, and the other methods have spin only where it found one. Free molecules and solids were relaxed in rev-vdW-DF2 too, in cells and meshes of their own, and each method has one cutoff for them and the slab. Atoms count as bonded within 1.22 times the sum of their covalent radii plus 0.1 Å, and hollows of different stacking aren't told apart. Wavenumbers are with the slab held still, so by the reduced mass the stretch of a bond to one of its atoms is too low, by up to about half where that atom is much the lighter.", "search": "The learned potential PET-MAD relaxed 112 starts, which were made by docking it at random sites. It then tried 64 changes to the lowest. Another learned potential relaxed 144 more starts. DFT relaxed 2 of the proposed structures.", "known_errors": ["Against 9 binding energies of H, O and small molecules on Ru, Rh and Ir, derived from measurements, the mean absolute error was 0.33 eV (29% of the mean size) in rev-vdW-DF2, 0.49 (43%) in r²SCAN+rVV10, 0.33 (29%) in optB88-vdW and 0.29 (25%) in RPBE. In rev-vdW-DF2, all of them were too strong. RPBE's error is mostly that of NH₃ and two alkanes, which it binds too weakly or not at all. In rev-vdW-DF2, 7 differences between them of over 0.2 eV (0.61 on average) were 25% off, and 100% had the right sign. So rev-vdW-DF2 missed our pass mark (0.2 eV and 25%, with differences under 50% off and 85% right in sign). Trends between faces are barely tested. No measured case had a halogen, a precursor or a large ligand, or was on Mo or a compound.", "A random 75 early fragments were searched again, about three times as hard and from another seed. In rev-vdW-DF2 that found a state over 0.1 eV lower (3% of a mean formation energy) in 6 of them, by at most 0.8 eV. The larger ones among them had had about 50 to 65 starts on PET-MAD, where later ones have 112."], "formation_energy_eV": {"reaction": "3 CH4(g) → CH2CCH* + 4.5 H2(g)", "rev-vdW-DF2": 2.81, "r²SCAN+rVV10": 2.98, "optB88-vdW": 2.93, "RPBE": 3.83, "range": "1.02 eV, 33% of their mean size (0.17 eV without RPBE)", "signs": "agree"}, "in_rev-vdW-DF2": {"bonded": "C to 2 Al and 1 Ir (×2); C to 1 Ir", "bonds_to_the_slab_Å": {"C1–Ir(s)": [2.12], "C1–Al(s)": [2.33, 2.33], "C3–Ir(s)": [2.07], "C3–Al(s)": [2.29, 2.3], "C4–Ir(s)": [2.2]}, "own_bonds_Å": {"C1–H2": 1.1, "C1–C3": 1.38, "C3–C4": 1.43, "C4–H5": 1.09, "C4–H6": 1.09}, "bader_charge_e": -0.93, "bader_charges_e": {"C1": -0.44, "H2": 0.07, "C3": -0.59, "C4": -0.08, "H5": 0.05, "H6": 0.05}, "work_function_eV": {"clean": 5.22, "with_it": 4.65}, "d_band_centre_of_the_bonded_atoms_when_clean_eV": -1.69, "largest_move_of_a_slab_atom_Å": 0.17, "wavenumbers_cm-1": "155 255 265 326 395 432 607 730 820 909 944 998 1104 1386 1512 2996 3014 3094", "poses_and_their_eV_above_it_on_the_structures_mesh": [["C to 2 Al and 1 Ir (×2); C to 1 Ir", 0.0], ["C to 1 Al and 1 Ir (×2); C to 1 Ir", 0.56]], "structure_Å": "C1 0.00 0.00 1.40; H2 -0.36 0.25 2.41; C3 1.13 -0.80 1.35; C4 2.14 -1.51 2.05; H5 1.87 -2.45 2.54; H6 2.94 -0.95 2.54; Al(s) 1.51 0.94 -0.10; Al(s) -0.38 -1.74 -0.10; Ir(s) -1.14 0.81 -0.18; Ir(s) 2.30 -1.63 -0.14"}, "run_times": ["a search for a fragment's poses with the learned potential PET-MAD (70 atoms): 227 s on 16 vCPUs (AMD EPYC).", "relaxations with a learned potential, and not DFT (70 atoms): 22 s on one shared H100.", "rev-vdW-DF2 relaxation of a slab, 3 runs (64 to 70 atoms): 18 to 235 s each on 16 vCPUs (AMD EPYC, Intel Xeon).", "rev-vdW-DF2 single point on a slab, with a search for lower electronic states, 3 runs (64 to 70 atoms): 18 to 173 s each on 16 vCPUs (AMD EPYC).", "r²SCAN+rVV10 single point on a slab, with a search for lower electronic states, 2 runs (64 to 70 atoms): 67 to 72 s each on 16 vCPUs (AMD EPYC).", "optB88-vdW single point on a slab, with a search for lower electronic states, 2 runs (64 to 70 atoms): 24 to 38 s each on 16 vCPUs (AMD EPYC).", "RPBE single point on a slab, with a search for lower electronic states, 2 runs (64 to 70 atoms): 18 to 21 s each on 16 vCPUs (AMD EPYC).", "rev-vdW-DF2 force constants of an adsorbate by finite differences in the DFT code (70 atoms): 252 s on 16 vCPUs (AMD EPYC)."]}